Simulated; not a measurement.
{"formula": "SrYAuSe3", "space_group": "P2_1/m", "property": "spin–orbit splittings at the band edges", "method": {"name": "r²SCAN with spin–orbit coupling", "program": "dft", "known_error": "In our tests on 11 semiconductors with no atom heavier than tellurium, r²SCAN's split-off energies were typically 5% under the measured ones (in Carrier and Wei, arXiv:cond-mat/0403409), while its gaps are usually too narrow, and its spin splittings have had only one test against measurement (Sakano et al., arXiv:1205.3005)."}, "notes": ["The bands, and so the gap, were made self-consistent with spin–orbit coupling, with no atom moved.", "The crystal has an inversion, which with time reversal keeps every level twofold, so no band's spins are split."], "caution": "The crystal's structure or ground state is in some doubt; see the notes after the results.", "values": {"r²SCAN_gap_without_the_coupling_eV": 0.44, "r²SCAN_gap_with_the_coupling_eV": 0.4, "valence_top_at": "Γ", "conduction_bottom_at": "Γ", "valence_spin_splitting_meV": 0, "valence_spin_splitting_coefficient_α_eV_Å": 0, "conduction_spin_splitting_meV": 0, "conduction_spin_splitting_coefficient_α_eV_Å": 0}, "structure": {"cell": {"a": 8.281, "b": 4.116, "c": 9.317, "beta": 104.65}, "sites": [["Sr", "2e", 0.2045, 0.25, 0.2492], ["Y", "2e", 0.68, 0.25, 0.1683], ["Au", "2e", 0.1074, 0.25, 0.5814], ["Se", "2e", 0.0874, 0.25, 0.8617], ["Se", "2e", 0.566, 0.25, 0.85], ["Se", "2e", 0.7194, 0.25, 0.4808]], "relaxed_in": "r²SCAN+rVV10", "starting_structure": "a calculated one from the Open Quantum Materials Database"}, "ground_state": {"method": "r²SCAN+rVV10", "program": "dft", "energy_above_hull_meV_per_atom": 44, "magnetic_order": "none"}, "notes_on_the_results": {"notes": ["Without the coupling, neither edge is a threefold level that lies clear of the other bands, so no split-off energy is given.", "The remaining notes are on the crystal's structure and ground state.", "In r²SCAN+rVV10, a gap as narrow as this crystal's is often half the real one, or less."]}, "run_times": {"this_property": ["r²SCAN single point, 2 runs (12 atoms): 13 s (36 k-points) and 24 s (120 k-points) on 4 vCPUs (AMD EPYC).", "r²SCAN single point with band energies (12 atoms, 80 k-points, bands at 141 k-points): 21 s on 16 vCPUs (AMD EPYC).", "r²SCAN single point with band energies (12 atoms, 80 k-points, bands at 5 k-points): 22 s on 4 vCPUs (AMD EPYC).", "r²SCAN+SOC single point with band energies (12 atoms, 48 k-points, with a search for the band edges over many further k-points): 16 s on 16 vCPUs (AMD EPYC).", "Together these used 14 vCPU-minutes."]}}